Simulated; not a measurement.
{"formula": "Rb3Hg2MnCl9", "space_group": "P-3m1", "property": "relaxed structure and formation energy", "method": {"name": "r²SCAN+U+rVV10 (U = 1.7 eV on Mn)", "program": "dft", "known_error": "On oxides and halides with a U in our tests, it missed measured formation enthalpies by 0.03 eV per atom and volumes by 2% on average. Its competing phases and elements may have used any of our builds. Put on one zero, their energies agreed within 0.13 meV per atom in nine of ten, but about one magnetic run in fifty ended in another state."}, "notes": ["A learned potential took the relaxation's first steps, and DFT finished it. No distortion of lower symmetry was looked for, except any that an order of spins or orbitals brings, so the crystal may be unstable against one.", "The values with spin–orbit coupling rest on a further run, with no atom moved and the spins started along c. All the others leave it out.", "The hull is built from a list of measured and predicted phases of these elements, in the same method. Most of those were relaxed by a learned potential and then loosely by DFT, which in a few left the potential's cell as it was.", "The energies of the metals with a U, and of O₂, F₂ and Cl₂, each have a shift that is fitted to measured formation enthalpies.", "A label such as Rb1 counts that element's sites, in the structure's order.", "The formation energy is relative to bcc Rb, solid Hg, Mn's fitted energy and Cl₂'s fitted energy.", "Our list of phases has no other structure of this formula, so none was compared.", "A non-collinear magnetic order, of which none was calculated, may be lower.", "Its gap is called direct or indirect in the zone of the magnetic cell, which is twice as large as the crystal's primitive cell and folds its bands.", "In our tests on five chlorides and bromides, the gap in r²SCAN with a U was up to 1.5 eV too narrow.", "r²SCAN+U+rVV10 can choose the wrong magnetic order, or give one to a crystal that really has none."], "caution": "Some of these results are doubtful; see the notes after them.", "structure": {"cell": {"a": 7.313, "c": 8.964}, "sites": [["Rb", "1a", 0, 0, 0], ["Rb", "2d", "1/3", "2/3", 0.3319], ["Hg", "2d", "1/3", "2/3", 0.8262], ["Mn", "1b", 0, 0, 0.5], ["Cl", "3e", 0.5, 0, 0], ["Cl", "6i", 0.1618, 0.8382, 0.6603]], "relaxed_in": "r²SCAN+U+rVV10 (U = 1.7 eV on Mn)", "before_relaxation": {"source": "a calculated one from the Alexandria database", "space_group": "P-3m1", "cell": {"a": 7.441, "c": 9.117}, "sites": [["Rb", "1a", 0, 0, 0], ["Rb", "2d", "1/3", "2/3", 0.329], ["Hg", "2d", "1/3", "2/3", 0.8239], ["Mn", "1b", 0, 0, 0.5], ["Cl", "3e", 0.5, 0, 0], ["Cl", "6i", 0.1594, 0.8406, 0.6573]]}}, "values": {"formation_energy_eV_per_atom": -1.551, "energy_above_hull_meV_per_atom": 31, "band_gap_eV": 0.48, "gap_is_direct": false, "least_direct_gap_eV": 0.94, "density_g_per_cm3": 4.13, "volume_Å3_per_atom": 27.68, "magnetic_order": "antiferromagnetic", "kind_of_order_is_decided_in_this_method": true, "net_moment_μB_per_formula_unit": 0.0, "formation_energy_with_spin_orbit_eV_per_atom": -1.547, "band_gap_with_spin_orbit_eV": 0.46, "dimensions_of_bonding": 3, "is_polar": false, "nearest_neighbours_Å": {"Mn–Cl": 2.5, "Hg–Cl": 2.62, "Rb–Cl": 3.65}, "neighbours": {"Rb1": "12 Cl (6 at 3.66 and 6 at 3.67 Å) [RbCl₁₂ cuboctahedron]", "Rb2": "12 Cl (3 at 3.65 and 9 at 3.66 Å) [RbCl₁₂ cuboctahedron]", "Hg": "6 Cl (3 at 2.62 and 3 at 2.63 Å) [HgCl₆ octahedron]", "Mn": "6 Cl at 2.50 Å [MnCl₆ octahedron]", "Cl1": "2 Hg at 2.62 Å (180° apart) and 4 Rb (2 at 3.65 and 2 at 3.66 Å)", "Cl2": "1 Mn at 2.50 Å, 1 Hg at 2.63 Å (Mn–Cl–Hg 179°) and 4 Rb (3 at 3.66 and 1 at 3.67 Å)"}, "lowest_mixture_of_other_formulas": [{"formula": "RbHgCl3", "space_group": "Pnma", "share_of_atoms": 0.667, "formation_energy_eV_per_atom": -1.407, "structure_is_by_analogy": true}, {"formula": "RbMnCl3", "space_group": "P6_3/mmc", "share_of_atoms": 0.333, "formation_energy_eV_per_atom": -1.933, "structure_is_from": "the Materials Project"}], "energy_above_that_mixture_meV_per_atom": 31}, "notes_on_the_results": {"notes": ["Through its 6 Cl, Hg shares corners with 3 Hg (Hg–Cl–Hg 180°) and 3 Mn. Through its 6 Cl, Mn shares corners with 6 Hg. That count leaves out Rb.", "Occupations of the d shells' natural orbitals, out of 1 for each spin, with U = 1.7 eV on Mn: Mn, majority 1.00 × 3, 0.98 × 2 and minority 0.10 × 2, 0.03 × 3.", "The electrons with a U may settle in several states, and this is the lowest that a search found in this cell."]}, "run_times": {"relaxation_and_ground_state": ["The learned potential PET-OMat, first guess at the structure, which DFT may not use (15 atoms): 13 s on 4 vCPUs (AMD EPYC).", "r²SCAN+U+rVV10 single point, 2 runs (15 atoms, 18 k-points, spin-polarised): 21 to 26 s each on 4 vCPUs (Intel Xeon).", "r²SCAN+U+rVV10 single point, 9 runs (spin-polarised): from 13 s (15 atoms, 5×5×5 k-mesh) to 37 s (30 atoms, 32 k-points, light settings) on 16 vCPUs, summing to 3.0 min.", "r²SCAN+U+rVV10 search for the lowest filling of the orbitals, 2 runs (spin-polarised, light settings): 27 s (15 atoms, 9 k-points) and 80 s (30 atoms, 4 k-points) on 4 vCPUs (Intel Xeon).", "r²SCAN+U+rVV10 relaxation (15 atoms, 4×4×4 k-mesh, spin-polarised, 5 steps): 22 s on 16 vCPUs (Intel Xeon).", "r²SCAN+U+rVV10 single point with band energies, 3 runs (30 atoms, spin-polarised): from 46 s (24 k-points, bands at 11 k-points) to 2.8 min (72 k-points, bands at 75 k-points) on 16 vCPUs (Intel Xeon), summing to 4.7 min.", "r²SCAN+U+rVV10+SOC single point with band energies (30 atoms, 24 k-points, bands at 11 k-points): 2.2 min on 16 vCPUs (Intel Xeon).", "Together these used 2.9 vCPU-hours."]}}